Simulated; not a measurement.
{"formula": "MgO", "space_group": "Fm-3m", "property": "the electronic and static permittivities, Born charges and optical vibrations at Γ", "method": {"name": "the dielectric response, starting from the crystal as relaxed in r²SCAN+rVV10", "program": "our DFT code", "run_in": "r²SCAN+rVV10", "as_run": ["Our DFT code calculated the response to a field by perturbation theory in r²SCAN, and the vibrations at Γ from displacements in r²SCAN+rVV10, for the relaxed crystal."], "by_quantity": ["birefringence: r²SCAN, of the electrons alone, at long wavelengths; in size", "electronic permittivity: r²SCAN", "refractive index: r²SCAN, of the electrons alone, at long wavelengths"], "in_general": "Perturbation theory gives the electronic permittivity and, except in most magnets, the Born charges. Where it can't take the ground state's functional, another stands in. Harmonic vibrations give the ions' part. Against measurements, r²SCAN's electronic permittivity was typically 5% off (HSE06's 2%), at worst 31% high or 66% low, and the top frequency 3%. Across 120 crystals, r²SCAN's static permittivity was typically 4% off below 20, and 21% above. Our DFT code gives the electrons' response and force constants. A repeat uses VASP. Our own scripts take slopes where runs give only forces or Berry phases, impose symmetry and sum rules, find the modes, and apply Gonze and Lee's formulas."}, "notes": ["Our DFT code calculated the response to a field by perturbation theory in r²SCAN, and the vibrations at Γ from displacements in r²SCAN+rVV10, for the relaxed crystal."], "values": {"electronic_permittivity": "2.99 (in r²SCAN)", "static_permittivity": 9.5, "refractive_index": "1.73 (in r²SCAN)", "birefringence": "0 (in r²SCAN)", "lowest_optical_vibration_at_Γ_in_cm⁻¹": 406, "highest_vibration_at_Γ_without_the_longitudinal_shift_in_cm⁻¹": 406, "highest_vibration_at_Γ_with_the_longitudinal_shift_in_cm⁻¹": 725}, "structure": {"cell": {"a": 4.195}, "sites": [["Mg", "4a", 0, 0, 0], ["O", "4b", 0.5, 0.5, 0.5]], "relaxed_in": "r²SCAN+rVV10", "starting_structure": "a measured one from the Crystallography Open Database"}, "notes_on_the_results": {"notes": ["Electronic permittivity ε∞, with the ions held: 2.99. Well below the gap and above the vibrations, the mean gives a refractive index of 1.730.", "Born charges in e, as means over directions: Mg +1.98, O −1.98.", "Static permittivity, with the ions free and the cell held: 9.54. The ions' part comes from the vibration at 406 cm⁻¹, whose kinetic energy is 60% O and 40% Mg.", "Optical vibrations at Γ, without the longitudinal shift, in cm⁻¹: 406* (×3). Those marked * are infrared-active. With the field that a long polar wave brings, the highest frequency in any direction is 725 cm⁻¹."]}, "run_times": {"this_calculation": ["Our DFT code, r²SCAN+rVV10 finite-difference Γ-point phonons with their ground state (2 atoms, 8×8×8 k-mesh): 11 s on 4 vCPUs (Intel Xeon).", "Our DFT code, r²SCAN DFPT permittivity and Born charges with their ground state (2 atoms, 8×8×8 k-mesh, 8×8×8 k-mesh for the field's response in a reduced basis): 7 s on 4 vCPUs (Intel Xeon).", "Together these used 72 vCPU-seconds."]}}